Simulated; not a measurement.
{"formula": "Cu2HgSnSe3S", "space_group": "Cm", "property": "doping limits", "method": {"name": "r²SCAN supercells of the charged native defects, at one k-point, corrected for their size, and set against HSE06's band edges", "program": "VASP 6.6.1, with our DFT code for the band edges and the permittivity, and pydefect 0.10.1 for the correction", "known_error": "Where two crystals' limits differed by 0.75 eV or more, the one with the lower value had reached the higher measured carrier density in 26 of 26 p-type pairs, mostly against three oxides, and 36 of 47 n-type ones, and in wide gaps the limits can be too hopeful by 0.7 eV or more."}, "notes": ["A limit is the Fermi level at which the first of these native defects costs nothing, and says nothing of whether a dopant dissolves or is shallow.", "The remaining notes are on the crystal's structure and ground state.", "r²SCAN puts Cu's and Ag's filled d levels too high, so such a compound's gap is typically 0.6 to 1.1 eV too narrow, and can close."], "structure": {"cell": {"a": 8.185, "b": 8.199, "c": 6.979, "beta": 125.59}, "sites": [["Cu", "4b", 0, 0.2354, 0], ["Hg", "2a", 0.4898, 0, 0.4815], ["Sn", "2a", 0.9987, 0, 0.4839], ["Se", "2a", 0.611, 0, 0.1987], ["Se", "4b", 0.1371, 0.2431, 0.7715], ["S", "2a", 0.0982, 0, 0.2107]], "relaxed_in": "r²SCAN", "starting_structure": "a calculated one from the Open Quantum Materials Database"}, "values": {"host_band_gap_eV": 0.41, "p_type_limit_above_valence_band_eV": 0.13, "n_type_limit_below_conduction_band_eV": -0.2, "growth_for_these_limits": "the best for each doping"}, "ground_state": {"method": "r²SCAN", "program": "our DFT code", "energy_above_hull_meV_per_atom": 11, "magnetic_order": "none"}, "notes_on_the_results": {"notes": ["The limits are from vacancies of Cu, Hg, Sn, Se and S; interstitial Cu, Hg, Sn, Se and S; the antisites S on Cu, S on Hg, S on Sn, Se on Cu, Se on Hg, Se on Sn, Cu on S, Cu on Se, Hg on S, Hg on Se, Hg on Cu, Sn on Cu, Sn on Hg, Cu on Hg, Cu on Sn, Hg on Sn, Sn on S and Sn on Se. Net charges are in brackets, with any spin. With its electrons paired, each is taken at its usual charges, or, if it has none, at growing charges of both signs, up to one that is too great for it, and beyond 4 only as far as its ions' full charges lead. Unpaired electrons are tried where one of those states has a level for them. A listed state needn't be the defect's stable one anywhere in the gap, and at a high charge may include carriers that the host traps beside it. The supercell has 48 atoms, and its images lie 10.8 Å apart. There, at one mean-value k-point, away from Γ, VASP relaxed 129 defect structures with PBEsol, and then, with r²SCAN, each defect's best at each charge that it held. A relaxation stops, often at its first step in the second functional, once it is predicted to gain under 4 meV more in the first or 8 meV in the second, and that gain is counted. One that runs out of steps may have up to 50 meV left. The size correction (after Kumagai and Oba) uses a static permittivity of 16.1 to 18.6 by axis, from our DFT code's perturbation theory with r²SCAN. That functional gives this crystal next to no gap, so the permittivity is a rough one, from a coarse k-mesh that avoids the points of high symmetry.", "Aligned by the mean electrostatic potential, HSE06's valence-band top lies 0.53 eV below r²SCAN's, and its conduction-band bottom 0.12 eV below r²SCAN's, whose gap is 0.00 eV with the supercell's settings. Since its bands meet or nearly do, r²SCAN's edges needn't be the same states as HSE06's, so whatever rests on them is rough. Spin–orbit coupling is left out, and may narrow that gap by up to a few tenths of an eV. The chemical potentials are bounded by the crystal's competing phases, calculated in our DFT code with r²SCAN at 0 K. Any lower form of its own formula is ignored. These energies put the crystal 11 meV per atom above its competing phases of other formulas, which is within the functional's error, so it is taken as level with them, which narrows the chemical potentials' range or fixes them.", "p-type limit: 0.13 eV, counted from the valence-band top into the gap. With the Fermi level there, Hg on Cu (+) costs nothing. By HSE06's edges that is too near the edge to tell whether p-type doping is hindered. This is with chemical potentials, counted from the elements at 0 K, of −0.25 eV for Cu, −0.15 eV for Hg, −0.54 eV for Sn, −0.37 eV for Se and −0.55 eV for S, in equilibrium with solid HgSe from the Materials Project, solid SnSe from the Materials Project, solid Cu₃SnS₄ from Alexandria, solid Cu₂HgSnSe₄ from the Materials Project and solid SnSe₂ from the Materials Project.", "In that growth, with the Fermi level at the valence-band top, the formation energies, in the order in which the donors would pin it, are −0.13 eV for Hg on Cu (+), 0.03 eV for Sn on Hg (2+), 0.36 eV for Sn on Cu (3+), 0.61 eV for Sn on Cu (2+, spin 1/2), 0.39 eV for Sn on Hg (+, spin 1/2), 1.32 eV for interstitial Hg (2+), 1.44 eV for Hg on Se (2+), 1.51 eV for Hg on S (2+), 0.76 eV for interstitial Cu (+), 0.89 eV for Sn on Cu (+), 2.29 eV for interstitial Sn (2+), 1.24 eV for Hg on S (+, spin 1/2), 1.35 eV for Hg on Se (+, spin 1/2), 1.60 eV for Cu on Se (+), 2.65 eV for Cu on S (+) and 2.82 eV for interstitial Sn (+, spin 1/2). Where a defect costs more at a greater charge, by these energies it never takes that charge with the Fermi level in the gap. Hg on Cu (+) has 1 S at 2.55 Å and 3 Se at 2.66 to 2.69 Å, where Cu had 1 S at 2.27 Å and 3 Se at 2.43 Å.", "n-type limit: −0.20 eV, counted from the conduction-band bottom into the gap, and so inside the band. Only with the Fermi level there would Cu on Hg (−) cost nothing. By HSE06's edges that is too near the edge to tell whether n-type doping is hindered. This is in the same growth.", "In that growth, with the Fermi level at the conduction-band bottom, the formation energies, in the order in which the acceptors would pin it, are 0.20 eV for Cu on Hg (−), 0.33 eV for the Cu vacancy (−), 1.02 eV for the Hg vacancy (2−), 1.24 eV for Hg on Sn (2−), 1.33 eV for Cu on Sn (2−, spin 1/2), 2.13 eV for Cu on Sn (3−), 1.74 eV for the S vacancy (2−), 1.77 eV for the Se vacancy (2−), 3.99 eV for the Sn vacancy (4−), 3.35 eV for Cu on S (3−), 3.49 eV for Cu on Se (3−), 4.70 eV for Hg on Se (4−), 3.61 eV for the Sn vacancy (3−, spin 1/2), 3.76 eV for Hg on Se (3−, spin 1/2), 2.62 eV for Hg on S (2−), 2.66 eV for Hg on Se (2−), 2.70 eV for Sn on S (2−), 1.37 eV for Hg on Sn (−, spin 1/2), 2.81 eV for Cu on Se (2−, spin 1/2), 3.01 eV for the Sn vacancy (2−, spin 1), 3.07 eV for Sn on Se (2−), 1.84 eV for Hg on Se (−, spin 1/2), 3.68 eV for interstitial S (2−), 1.91 eV for the Se vacancy (−, spin 1/2), 3.83 eV for interstitial Se (2−), 1.93 eV for Hg on S (−, spin 1/2), 2.14 eV for Cu on Se (−), 2.19 eV for Cu on S (−), 2.19 eV for Sn on Se (−, spin 1/2), 2.97 eV for interstitial S (−, spin 1/2) and 3.73 eV for the Sn vacancy (−, spin 1/2). Where a defect costs more at a greater charge, by these energies it never takes that charge with the Fermi level in the gap. Cu on Hg (−) has 1 S at 2.30 Å and 3 Se at 2.46 Å, where Hg had 1 S at 2.61 Å and 3 Se at 2.67 Å.", "The S vacancy (2+), the S vacancy (+), the Se vacancy (2+), the Se vacancy (+), interstitial Sn (4+), interstitial Sn (3+), S on Cu (3+), S on Cu (+), S on Cu (2+), S on Hg (4+), S on Hg (2+), S on Hg (3+), S on Hg (+), S on Sn (2+), S on Sn (+), Se on Cu (3+), Se on Cu (+), Se on Cu (2+), Se on Hg (4+), Se on Hg (2+), Se on Hg (+), Se on Hg (3+), Se on Sn (2+), Se on Sn (+), Cu on S (3+), Cu on S (2+), Cu on Se (3+), Cu on Se (2+), Hg on S (4+), Hg on S (3+), Hg on Se (4+) and Hg on Se (3+) are left out, since each doesn't hold that charge here, and takes electrons from the valence band or from distant atoms. Interstitial Se (−), interstitial Se (3−), Hg on S (4−) and Hg on S (3−) are left out, since each doesn't hold that charge here, and gives electrons to the conduction band or to distant atoms. Whether a defect holds a charge was tested only in PBEsol or r²SCAN, so a state that is left out might be held with the Fermi level between r²SCAN's band edge and HSE06's. The p-type limit lies beyond r²SCAN's own band edge, so such a state could pin the Fermi level sooner. A hole or an electron in a wide orbital that is made of a band's own states is taken to move with that band's edge from r²SCAN to HSE06. The formation energies above include that change, which is 1.05 eV for Cu on S (+), 1.05 eV for Hg on S (2+), 0.53 eV for Hg on S (+, spin 1/2), 1.05 eV for Hg on Se (2+), 0.53 eV for Hg on Se (+, spin 1/2), 0.53 eV for the Se vacancy (−, spin 1/2), 0.53 eV for the Sn vacancy (2−, spin 1), 0.53 eV for the Sn vacancy (3−, spin 1/2), 1.58 eV for the Sn vacancy (−, spin 1/2), −0.25 eV for interstitial Se (2−), −0.25 eV for Hg on Se (4−), −0.12 eV for Hg on Se (−, spin 1/2), −0.12 eV for Hg on Se (3−, spin 1/2), 0.53 eV for Hg on Sn (−, spin 1/2), −0.25 eV for Sn on Se (2−) and −0.12 eV for Sn on Se (−, spin 1/2)."]}, "run_times": {"this_property": ["Our DFT code, r²SCAN single point (8 atoms, 60 k-points): 9 s on 4 vCPUs (Intel Xeon 6975P-C).", "Our DFT code, HSE06 single point with band energies, 2 runs (8 atoms, 75 k-points): 86 s (bands at 5 k-points) and 2.2 min (bands at 3 k-points) on 16 vCPUs (AMD EPYC).", "Our DFT code, HSE06 single point (8 atoms, 75 k-points): 80 s on 16 vCPUs (AMD EPYC).", "Our DFT code, r²SCAN single point with band energies (8 atoms, 100 k-points, bands at 4 k-points): 17 s on 4 vCPUs (Intel Xeon 6975P-C).", "Our DFT code, r²SCAN DFPT permittivity and Born charges with their ground state (8 atoms, 45 k-points): 6.6 min on 4 vCPUs (AMD EPYC 9R45).", "Our DFT code, r²SCAN DFPT Γ-point phonons with their ground state (8 atoms, 45 k-points): 35 min on 4 vCPUs (AMD EPYC 9R45).", "pydefect, finite-size charge corrections, 180 runs: 2 to 3 s each on 4 vCPUs, summing to 6.8 min.", "Its runs, timed or not, include those on the perfect crystal, and any on an element, but not those behind its hull of competing phases."]}}